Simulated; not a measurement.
{"formula": "Sr2Sc4As3O2", "space_group": "I4/mmm", "property": "relaxed structure and formation energy", "method": {"name": "r²SCAN", "program": "dft", "known_error": "On compounds other than oxides and halides in our tests, it missed measured formation enthalpies by 0.06 eV per atom and volumes by 1.6% on average. Its competing phases and elements may have used any of our builds. Put on one zero, their energies agreed within 0.13 meV per atom in nine of ten, but about one magnetic run in fifty ended in another state."}, "notes": ["A learned potential took the relaxation's first steps, and DFT finished it. No distortion of lower symmetry was looked for, except any that an order of spins or orbitals brings, so the crystal may be unstable against one.", "The hull is built from a list of measured and predicted phases of these elements, in the same method. Most of those were relaxed by a learned potential and then loosely by DFT, which in a few left the potential's cell as it was.", "In our tests the cohesive energies of 22 transition metals missed by 0.4 eV per atom on average, and a compound carries its elements' errors in proportion.", "The states at the Fermi level are averaged over about 0.1 eV.", "A label such as As1 counts that element's sites, in the structure's order.", "Our list of phases has no other structure of this formula, so none was compared."], "values": {"formation_energy_eV_per_atom": -2.056, "energy_above_hull_meV_per_atom": 27, "cohesive_energy_eV_per_atom": 5.15, "band_gap_eV": 0.0, "states_at_fermi_level_per_eV_per_atom": 0.39, "unenhanced_sommerfeld_coefficient_mJ_per_K2_per_mol_of_atoms": 0.92, "density_g_per_cm3": 4.63, "volume_Å3_per_atom": 19.93, "magnetic_order": "none", "dimensions_of_bonding": 3, "is_polar": false, "nearest_neighbours_Å": {"Sc–O": 2.16, "Sr–O": 2.6, "Sc–As": 2.79}, "neighbours": {"Sr": "1 O at 2.60 Å and 5 As (4 at 3.14 and 1 at 3.41 Å) [SrOAs₅ octahedron, angles 76 to 104°]", "Sc": "2 O at 2.16 Å (169° apart), 4 As (2 at 2.79 and 2 at 2.97 Å), 5 Sc (4 at 3.05 and 1 at 3.56 Å) and 2 Sr at 3.54 Å [ScO₂As₄ octahedron, angles 83 to 101°]", "As1": "8 Sc at 2.79 Å", "As2": "4 Sc at 2.97 Å and 5 Sr (4 at 3.14 and 1 at 3.41 Å)", "O": "4 Sc at 2.16 Å and 1 Sr at 2.60 Å"}, "lowest_mixture_of_other_formulas": [{"formula": "Sc5As3", "space_group": "Pnma", "share_of_atoms": 0.339, "formation_energy_eV_per_atom": -1.244, "structure_is_from": "the Materials Project"}, {"formula": "Sc2O3", "space_group": "Ia-3", "share_of_atoms": 0.303, "formation_energy_eV_per_atom": -3.857, "structure_is_from": "the Materials Project"}, {"formula": "Sr3ScAs3", "space_group": "Pnma", "share_of_atoms": 0.212, "formation_energy_eV_per_atom": -1.442, "structure_is_by_analogy": true}, {"formula": "Sr5As3", "space_group": "P6_3/mcm", "share_of_atoms": 0.145, "formation_energy_eV_per_atom": -1.277, "structure_is_from": "the Materials Project"}], "energy_above_that_mixture_meV_per_atom": 27}, "structure": {"cell": {"a": 4.308, "c": 23.632}, "sites": [["Sr", "4e", 0, 0, 0.3059], ["Sc", "8g", 0, 0.5, 0.0754], ["As", "2a", 0, 0, 0], ["As", "4e", 0, 0, 0.1617], ["O", "4e", 0, 0, 0.416]], "relaxed_in": "r²SCAN", "before_relaxation": {"source": "a calculated one from the Alexandria database", "space_group": "I4/mmm", "cell": {"a": 4.333, "c": 23.78}, "sites": [["Sr", "4e", 0, 0, 0.3059], ["Sc", "8g", 0, 0.5, 0.0753], ["As", "2a", 0, 0, 0], ["As", "4e", 0, 0, 0.1611], ["O", "4e", 0, 0, 0.4164]]}}, "notes_on_the_results": {"notes": ["Through its 5 As and 1 O, Sr shares faces with 4 Sc, edges with 8 Sr, and corners with 4 Sr (Sr–As–Sr 152°) and 12 Sc. Through its 4 As and 2 O, Sc shares faces with 2 Sr and 4 Sc, edges with 3 Sc, and corners with 6 Sr and 8 Sc (Sc–O/As–Sc 114 to 180°).", "The formation energy is relative to fcc Sr (ferromagnetic in r²SCAN, unlike the real metal; the moments lower that metal by about 8 meV per Sr atom), hcp Sc (ferromagnetic in r²SCAN, unlike the real metal; the moments lower that metal by about 40 meV per Sc atom), black As (not its usual form) and O₂ molecules.", "No lower state came from starting with parallel or opposed spins. The first, coarse run had moments, which died in the relaxation."]}, "run_times": {"relaxation_and_ground_state": ["The learned potential PET-MAD, first guess at the structure, which DFT may not use (11 atoms): 12 s on 4 vCPUs (Intel Xeon).", "r²SCAN single point, 9 runs (11 atoms): from 9 s (144 k-points, light settings) to 21 s (144 k-points, spin-polarised, light settings) on 4 vCPUs (AMD EPYC), summing to 2.3 min.", "r²SCAN single point, 2 runs (22 atoms, 72 k-points, spin-polarised, light settings): 6 to 14 s each on 16 vCPUs (AMD EPYC).", "r²SCAN relaxation, 2 runs (11 atoms, 243 k-points, spin-polarised, 5 steps): 13 to 16 s each on 16 vCPUs (AMD EPYC).", "r²SCAN single point with band energies (11 atoms, 243 k-points, bands at 127 k-points): 9 s on 16 vCPUs (AMD EPYC).", "Together these used 26 vCPU-minutes."]}}